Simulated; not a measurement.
{"formula": "KNaS2O7", "space_group": "P-1", "property": "Seebeck coefficient against doping and temperature", "of": {"carriers": "electrons"}, "method": {"name": "Boltzmann equation at a constant relaxation time, on HSE06's bands with spin–orbit coupling, as our own script fitted them to its levels and r²SCAN's", "program": "The DFT code and BoltzTraP2 26.3.1", "known_error": "In our only tests with gaps over 1 eV in r²SCAN, on three oxides and TiCoSb, whose gaps reach 2.2 eV, it fell short of all 14 measured coefficients, typically by a third."}, "notes": ["BoltzTraP2 interpolated the bands from 169 k-points that symmetry leaves distinct, and misses further points near the edges by about 1 meV.", "Each mass is that of one parabolic band with as many electrons and the same conductivity or Seebeck coefficient.", "The values without an axis are for grains of all orientations side by side. In so low a symmetry the axes are the conductivity's principal ones, which are found anew at each doping and temperature.", "While one sign of carrier conducts, the coefficient depends on how the relaxation time changes with energy, and not on its length. The second set of values has scattering in proportion to the density of states, which in doped crystals missed measurements by more, nearly always falling short, and sometimes had the wrong sign.", "The highest power factor is sought among the dopings of 10¹⁷ to 10²¹ per cm³ that give the coefficient the carriers' own sign, and leave the Fermi level within 0.5 eV of the gap.", "Doping only moves the Fermi level in the static crystal's bands, which is crude at 10²¹ per cm³. Phonon drag and polarons are left out, and whether the crystal can be so doped or so heated isn't calculated.", "The remaining notes are on the crystal's structure and ground state.", "The gap in r²SCAN is typically 20 to 30% too narrow, by our tests."], "caution": "Some of these results are doubtful; see the notes after them.", "structure": {"cell": {"a": 5.887, "b": 7.161, "c": 7.41, "alpha": 100.98, "beta": 90.63, "gamma": 95.45}, "sites": [["K", "2i", 0.2179, 0.2778, 0.4333], ["Na", "2i", 0.1952, 0.1516, 0.9003], ["S", "2i", 0.2808, 0.671, 0.9039], ["S", "2i", 0.2982, 0.7787, 0.3067], ["O", "2i", 0.1087, 0.8953, 0.3085], ["O", "2i", 0.1073, 0.8019, 0.8943], ["O", "2i", 0.2266, 0.4815, 0.7964], ["O", "2i", 0.2804, 0.6544, 0.4394], ["O", "2i", 0.2682, 0.6217, 0.1126], ["O", "2i", 0.4804, 0.1154, 0.6952], ["O", "2i", 0.4898, 0.2436, 0.1134]], "relaxed_in": "r²SCAN", "starting_structure": "a calculated one from the Materials Project"}, "values": {"net_doping_per_cm3": [1e+18, 1e+19, 1e+20, 1e+21], "seebeck_coefficient_microvolt_per_K": {"300 K": [-418, -226, -76, null], "600 K": [-509, -313, -136, null], "900 K": [-563, -366, -179, null]}, "seebeck_coefficient_with_scattering_by_density_of_states_microvolt_per_K": {"300 K": [-369, -183, -50, null], "600 K": [-460, -266, -98, null], "900 K": [-512, -316, -135, null]}, "seebeck_coefficient_by_axis_microvolt_per_K": {"best conducting": {"300 K": [-419, -227, -77, null], "600 K": [-510, -314, -137, null], "900 K": [-564, -368, -182, null]}, "second": {"300 K": [-418, -226, -76, null], "600 K": [-508, -312, -134, null], "900 K": [-561, -364, -177, null]}, "third": {"300 K": [-418, -226, -76, null], "600 K": [-508, -312, -135, null], "900 K": [-562, -365, -179, null]}}, "conductivity_over_relaxation_time_1e18_per_ohm_m_s": {"300 K": [0.05, 0.5, 4.8, null], "600 K": [0.049, 0.48, 4.7, null], "900 K": [0.047, 0.47, 4.6, null]}, "conductivity_over_relaxation_time_by_axis_1e18_per_ohm_m_s": {"best conducting": {"300 K": [0.058, 0.58, 5.6, null], "600 K": [0.057, 0.57, 5.5, null], "900 K": [0.056, 0.55, 5.5, null]}, "second": {"300 K": [0.047, 0.46, 4.5, null], "600 K": [0.045, 0.45, 4.4, null], "900 K": [0.044, 0.44, 4.2, null]}, "third": {"300 K": [0.045, 0.45, 4.3, null], "600 K": [0.044, 0.44, 4.2, null], "900 K": [0.043, 0.42, 4.1, null]}}, "fermi_level_above_the_conduction_band_bottom_eV": {"300 K": [-0.06, 0.01, 0.13, null], "600 K": [-0.18, -0.05, 0.12, null], "900 K": [-0.31, -0.13, 0.09, null]}, "conductivity_mass_in_electron_masses": {"300 K": [0.56, 0.57, 0.59, null], "600 K": [0.58, 0.58, 0.6, null], "900 K": [0.6, 0.6, 0.61, null]}, "seebeck_mass_in_electron_masses": {"300 K": [0.56, 0.56, 0.57, null], "600 K": [0.56, 0.56, 0.57, null], "900 K": [0.57, 0.57, 0.57, null]}, "highest_power_factor_over_relaxation_time_1e10_W_per_m_K2_s": {"300 K": 3.1, "600 K": 8.7, "900 K": 16}, "doping_at_that_power_factor_per_cm3": {"300 K": 4e+19, "600 K": 1e+20, "900 K": 2e+20}, "seebeck_coefficient_at_that_power_factor_microvolt_per_K": {"300 K": -129, "600 K": -131, "900 K": -134}, "gap_of_these_bands_eV": 7.51}, "ground_state": {"method": "r²SCAN", "program": "dft", "energy_above_hull_meV_per_atom": 0, "magnetic_order": "none"}, "notes_on_the_results": {"notes": ["The bands are r²SCAN's, corrected by a fit to HSE06's own levels at 40 k-points. Near the edges the fit misses a point that is left out of it by about 1 meV, on average.", "The bands have a gap of 7.51 eV, against a gap of 6.29 eV in r²SCAN with spin–orbit coupling.", "Within 0.3 eV of their bottom, the conduction bands have minima at Γ (one valley).", "A null Seebeck coefficient at one doping is where the Fermi level would lie over 0.5 eV beyond the gap, which wasn't calculated."]}, "run_times": {"this_property": ["r²SCAN+SOC single point with band energies, 5 runs (22 atoms, 36 k-points): from 18 s (bands at 12 k-points) to 58 s (bands at 103 k-points) on 16 vCPUs (AMD EPYC), summing to 2.8 min.", "Gaussian-process model of a hybrid's correction to the bands, 3 runs: 1 to 2 s each on 4 vCPUs (Intel Xeon), summing to 5 s.", "HSE06+SOC single point with band energies, 3 runs (22 atoms, 18 k-points, light settings): from 55 s (bands at 9 k-points) to 70 s (bands at 12 k-points) on 32 vCPUs (AMD EPYC), summing to 3.1 min.", "BoltzTraP2, band interpolation and Boltzmann transport (22 atoms, 13 bands, 169 irreducible k-points): 6 s on 4 vCPUs (Intel Xeon).", "BoltzTraP2, band interpolation and search for valleys (22 atoms, 13 bands, 169 irreducible k-points): 3 s on 4 vCPUs (Intel Xeon).", "Together these used 2.4 vCPU-hours."]}}